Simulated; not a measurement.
{"formula": "TiWN2", "space_group": "P4/mmm", "property": "phonon-limited electrical resistivity", "method": {"name": "An attempt at harmonic phonons and their coupling to the electrons by linear response in r²SCAN, without spin–orbit coupling", "program": "dft", "known_error": "In our tests, several metals that have been made had an imaginary phonon in PBEsol, and of the 48 that didn't, three had one in r²SCAN."}, "structure": {"cell": {"a": 3.027, "c": 4.275}, "sites": [["Ti", "1a", 0, 0, 0], ["W", "1d", 0.5, 0.5, 0.5], ["N", "1b", 0, 0, 0.5], ["N", "1c", 0.5, 0.5, 0]], "relaxed_in": "r²SCAN", "starting_structure": "an ordered model of a disordered alloy, made by putting other elements into a structure from the Materials Project or the Crystallography Open Database and relaxing it with the learned potential PET-OMat"}, "values": {"resistivity_300K_microohm_cm": null}, "ground_state": {"method": "r²SCAN", "program": "dft", "energy_above_hull_meV_per_atom": 317, "magnetic_order": "none"}, "notes_on_the_results": {"notes": ["No value is given. In r²SCAN it has an imaginary harmonic phonon, of 34.6i meV at Γ. The crystal may distort, or be held by its atoms' own motion, or the functional may be wrong. In that phonon, N has 56% of the atoms' mean square displacement and Ti 41%. That displacement is 100% along c. Of the mean square motion between N and its nearest neighbours (Ti and W), 1% is along the bonds and the rest across them. The run stops at the first phonon past about 2.5i meV, so any that it hadn't reached may be more strongly imaginary. Spin–orbit coupling is left out, which may matter with W."]}, "run_times": {"this_property": ["r²SCAN single point (4 atoms, 216 k-points): 4 s on 4 vCPUs (AMD EPYC).", "r²SCAN relaxation (4 atoms, 864 k-points, 4 steps): 10 s on 4 vCPUs (AMD EPYC).", "r²SCAN relaxation (4 atoms, 5,324 k-points, 5 steps): 10 s on 16 vCPUs (AMD EPYC).", "r²SCAN DFPT electron–phonon coupling with its ground state, Boltzmann resistivity and Eliashberg equations, stopped early after an imaginary phonon (4 atoms, 864 k-points, 32-point q-mesh): 92 s on 16 vCPUs (AMD EPYC).", "Together these used 28 vCPU-minutes."]}}